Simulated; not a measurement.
{"formula": "C4H6O2S4", "space_group": "P-1", "property": "Bader charges", "method": {"name": "r²SCAN+rVV10, with Bader's analysis of the density", "program": "our DFT code", "known_error": "In our tests on over 100 crystals, our DFT code's and VASP's mean charges of an element differed by 0.01 e in the median, and by about 0.3 e at most, in perchlorates, where our DFT code's match a calculation with all the electrons."}, "notes": ["Sites are numbered by element in the order of the structure's list, and are given only where an element's atoms differ by 0.05 e or more.", "A Bader charge is not an oxidation state: in a salt it's usually smaller, and in an alloy it also counts how the atoms share the space.", "Our own script averages the atoms' charges, and gives any maximum of the density on a bond between two like atoms of a non-metal or metalloid to those atoms.", "The remaining notes are on the crystal's structure and ground state.", "In a crystal of molecules, the gap in r²SCAN+rVV10 was typically 35 to 45% narrower than by G₀W₀ in our tests."], "values": {"mean_charges_e": {"C": 0.34, "H": 0.08, "O": -1.18, "S": 0.12}, "charges_of_unlike_sites_e": {"C1": 0.82, "C2": -0.14, "C3": -0.15, "C4": 0.83, "S1": 0.08, "S2": 0.08, "S3": 0.17, "S4": 0.16}, "mean_basin_volumes_Å3": {"C": 8.8, "H": 6.0, "O": 17.7, "S": 23.5}}, "structure": {"cell": {"a": 5.252, "b": 8.639, "c": 9.753, "alpha": 110.97, "beta": 92.48, "gamma": 100.9}, "sites": [["C", "2i", 0.0253, 0.1742, 0.2562], ["C", "2i", 0.2258, 0.5911, 0.7654], ["C", "2i", 0.3559, 0.7237, 0.4321], ["C", "2i", 0.4402, 0.2621, 0.8114], ["H", "2i", 0.0645, 0.5346, 0.8112], ["H", "2i", 0.1956, 0.5389, 0.6449], ["H", "2i", 0.1826, 0.7578, 0.3961], ["H", "2i", 0.338, 0.5867, 0.3858], ["H", "2i", 0.4089, 0.5705, 0.8047], ["H", "2i", 0.3872, 0.7701, 0.5524], ["O", "2i", 0.186, 0.2952, 0.3397], ["O", "2i", 0.3607, 0.6362, 0.1238], ["S", "2i", 0.0958, 0.9684, 0.2219], ["S", "2i", 0.2042, 0.2043, 0.9235], ["S", "2i", 0.2648, 0.8188, 0.8344], ["S", "2i", 0.357, 0.1697, 0.6191]], "relaxed_in": "r²SCAN+rVV10", "starting_structure": "a measured one from the Crystallography Open Database"}, "ground_state": {"method": "r²SCAN+rVV10", "program": "our DFT code", "energy_above_hull_meV_per_atom": 158, "magnetic_order": "none"}, "run_times": {"this_property": ["Our DFT code, r²SCAN+rVV10 single point with Bader charges (32 atoms, 96 k-points): 23 s on 16 vCPUs (AMD EPYC)."]}}